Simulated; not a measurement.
{"formula": "Ge7Si9", "space_group": "Pm", "property": "Seebeck coefficient against doping and temperature", "of": {"carriers": "electrons"}, "method": {"name": "Boltzmann equation at a constant relaxation time, on HSE06's bands with spin–orbit coupling, as our own script fitted them to its levels and r²SCAN's", "program": "The DFT code and BoltzTraP2 26.3.1", "known_error": "In our tests on 16 doped crystals with gaps under 1 eV in r²SCAN, it missed 66 measured coefficients by 20 μV/K in the median, and nine in ten by under 70. Our checks add no k-points between the lines that a note describes, so a value can occasionally be off by several times what they show, above all where many bands cross near an edge, as in a supercell."}, "notes": ["Each mass is that of one parabolic band with as many electrons and the same conductivity or Seebeck coefficient. Those are of the electrons alone, and count the undoped crystal's own among them.", "The values without an axis are for grains of all orientations side by side. In so low a symmetry the axes are the conductivity's principal ones, which are found anew at each doping and temperature.", "While one sign of carrier conducts, the coefficient depends on how the relaxation time changes with energy, and not on its length. The second set of values has scattering in proportion to the density of states, which in doped crystals missed measurements by more, nearly always falling short, and sometimes had the wrong sign.", "Doping only moves the Fermi level in the static crystal's bands, which is crude at 10²¹ per cm³. Phonon drag and polarons are left out, and whether the crystal can be so doped or so heated isn't calculated."], "caution": "Some of these results are doubtful; see the notes after them.", "values": {"net_doping_per_cm3": [1e+18, 1e+19, 1e+20, 1e+21], "seebeck_coefficient_microvolt_per_K": {"300 K": [-466, -274, -112, -41], "600 K": [-573, -377, -195, -76], "900 K": [-586, -443, -255, -107]}, "seebeck_coefficient_with_scattering_by_density_of_states_microvolt_per_K": {"300 K": [-396, -208, -65, -25], "600 K": [-497, -302, -124, -39], "900 K": [-484, -362, -176, -56]}, "seebeck_coefficient_by_axis_microvolt_per_K": {"best conducting": {"300 K": [-450, -258, -102, -44], "600 K": [-558, -362, -184, -83], "900 K": [-577, -431, null, -118]}, "second": {"300 K": [-470, -276, -113, -39], "600 K": [-578, -381, -200, -74], "900 K": [-581, -451, null, -101]}, "third": {"300 K": [-491, -296, -122, -39], "600 K": [-588, -390, -203, -69], "900 K": [-600, -448, -256, -99]}}, "conductivity_over_relaxation_time_1e18_per_ohm_m_s": {"300 K": [0.094, 0.93, 8.7, 66], "600 K": [0.084, 0.84, 8.0, 64], "900 K": [0.082, 0.76, 7.4, 62]}, "conductivity_over_relaxation_time_by_axis_1e18_per_ohm_m_s": {"best conducting": {"300 K": [0.12, 1.2, 9.7, 71], "600 K": [0.095, 0.94, 8.5, 70], "900 K": [0.087, 0.8, 7.6, 69]}, "second": {"300 K": [0.091, 0.91, 8.7, 63], "600 K": [0.084, 0.84, 8.0, 62], "900 K": [0.085, 0.78, 7.6, 60]}, "third": {"300 K": [0.07, 0.72, 7.8, 63], "600 K": [0.074, 0.74, 7.4, 61], "900 K": [0.075, 0.7, 6.9, 58]}}, "undoped_seebeck_coefficient_microvolt_per_K": {"600 K": -34, "900 K": -13}, "undoped_seebeck_coefficient_with_scattering_by_density_of_states_microvolt_per_K": {"600 K": 198, "900 K": 133}, "undoped_seebeck_coefficient_by_axis_microvolt_per_K": {"best conducting": {"600 K": 120, "900 K": 63}, "second": {"600 K": -105, "900 K": -37}, "third": {"600 K": -172, "900 K": -90}}, "undoped_conductivity_over_relaxation_time_1e18_per_ohm_m_s": {"600 K": 0.00068, "900 K": 0.03}, "undoped_conductivity_over_relaxation_time_by_axis_1e18_per_ohm_m_s": {"best conducting": {"600 K": 0.0008, "900 K": 0.034}, "second": {"600 K": 0.00071, "900 K": 0.03}, "third": {"600 K": 0.00053, "900 K": 0.025}}, "undoped_carriers_of_each_sign_per_cm3": {"600 K": 4100000000000000.0, "900 K": 1.9e+17}, "fermi_level_above_the_conduction_band_bottom_eV": {"300 K": [-0.07, -0.01, 0.09, 0.32], "600 K": [-0.2, -0.08, 0.06, 0.31], "900 K": [-0.37, -0.19, 0.01, 0.29]}, "conductivity_mass_in_electron_masses": {"300 K": [0.3, 0.3, 0.32, 0.43], "600 K": [0.33, 0.34, 0.35, 0.44], "900 K": [0.37, 0.37, 0.38, 0.45]}, "seebeck_mass_in_electron_masses": {"300 K": [0.81, 0.82, 0.89, 1.4], "600 K": [0.93, 0.93, 0.99, 1.3], "900 K": [1.0, 1.1, 1.1, 1.3]}, "highest_power_factor_over_relaxation_time_1e10_W_per_m_K2_s": {"300 K": 12, "600 K": 39, "900 K": 72}, "doping_at_that_power_factor_per_cm3": {"300 K": 7e+20, "600 K": 6e+20, "900 K": 7e+20}, "seebeck_coefficient_at_that_power_factor_microvolt_per_K": {"300 K": -50, "600 K": -95, "900 K": -123}, "with_a_coefficient_of_at_least_100_microvolt_per_K": {"highest_power_factor_over_relaxation_time_1e10_W_per_m_K2_s": {"300 K": 11, "600 K": 39}, "doping_at_that_power_factor_per_cm3": {"300 K": 8e+19, "600 K": 6e+20}, "seebeck_coefficient_at_that_power_factor_microvolt_per_K": {"300 K": -123, "600 K": -100}}, "gap_of_these_bands_eV": 0.95}, "structure": {"cell": {"a": 11.069, "b": 3.915, "c": 15.656, "beta": 90}, "sites": [["Ge", "1a", 0, 0, 0], ["Ge", "1a", 0.0033, 0, 0.4967], ["Ge", "1a", 0.0076, 0, 0.2487], ["Ge", "1a", 0.1261, 0, 0.6267], ["Ge", "1a", 0.1308, 0, 0.8733], ["Ge", "1a", 0.4998, 0, 0.4986], ["Ge", "1a", 0.6266, 0, 0.6267], ["Ge", "1a", 0.6306, 0, 0.3724], ["Ge", "1b", 0.253, 0.5, 0.1226], ["Ge", "1b", 0.2568, 0.5, 0.6262], ["Ge", "1b", 0.3813, 0.5, 0.2502], ["Ge", "1b", 0.3837, 0.5, 0.9964], ["Ge", "1b", 0.7574, 0.5, 0.625], ["Ge", "1b", 0.8768, 0.5, 0.2483], ["Si", "1a", 0.1286, 0, 0.1228], ["Si", "1a", 0.1329, 0, 0.3737], ["Si", "1a", 0.5038, 0, 0.7532], ["Si", "1a", 0.5066, 0, 0.2467], ["Si", "1a", 0.5094, 0, 0.9981], ["Si", "1a", 0.6292, 0, 0.123], ["Si", "1a", 0.6314, 0, 0.8745], ["Si", "1a", 1.0005, 0, 0.7511], ["Si", "1b", 0.2536, 0.5, 0.3751], ["Si", "1b", 0.2565, 0.5, 0.8725], ["Si", "1b", 0.3753, 0.5, 0.4983], ["Si", "1b", 0.3824, 0.5, 0.7516], ["Si", "1b", 0.751, 0.5, 0.1225], ["Si", "1b", 0.7534, 0.5, 0.874], ["Si", "1b", 0.7551, 0.5, 0.3749], ["Si", "1b", 0.8739, 0.5, 0.9989], ["Si", "1b", 0.8781, 0.5, 0.4972], ["Si", "1b", 0.8799, 0.5, 0.7521]], "relaxed_in": "r²SCAN", "starting_structure": "a calculated one from the Open Quantum Materials Database"}, "ground_state": {"method": "r²SCAN", "program": "dft", "energy_above_hull_meV_per_atom": 9, "magnetic_order": "none"}, "notes_on_the_results": {"notes": ["The bands are r²SCAN's, corrected by a fit to HSE06's own levels at 46 k-points. Near the edges the fit misses a point that is left out of it by about 4 meV, on average.", "The bands have a gap of 0.95 eV, against a gap of 0.62 eV in r²SCAN with spin–orbit coupling. HSE06 was made self-consistent on a thin k-mesh, which can widen a narrow gap by about 0.05 eV.", "The sums count the calculated bands' states within 1.2 eV of the band edges, with BoltzTraP2's limit on the Fermi function's argument (fd._FD_XMAX) set to 60. For the second set, our script finds the mean squared velocity at each energy in bins of 0.005 meV, on up to eight randomly shifted k-meshes.", "BoltzTraP2 interpolated the bands from 1,518 k-points that symmetry leaves distinct, and misses further points near the edges by about 2 meV. The crystal's lattice planes lie up to 15.7 Å apart, so each k-point near a band edge was put on a line of 16 across the zone, at right angles to those planes. As a check, the sums were repeated with lines of half as many, and with a Fourier series that is smoother from one line to the next, each time with other random shifts. That changes the given tables of Seebeck coefficients and conductivities by 4% or less, with a coefficient's size taken as at least 86 μV/K and at most 500. Any that it changes by over 5%, or doesn't give, is null, as is an axis's coefficient wherever its conductivity is. So is any mass or power factor that rests on one, or itself changes by over 10%, or whose best doping isn't settled.", "The undoped crystal's own electrons and holes change the coefficient by 10 μV/K or more up to 10¹⁸ per cm³ at 900 K, and the second set's often at heavier doping and lower temperature too. Those values hang on the gap, and on giving electrons and holes the same relaxation time.", "The undoped values hang on the gap, and the coefficient above all on the assumption that electrons and holes have the same relaxation time. At 600 and 900 K the two sets disagree even in its sign, so the bands alone don't settle it. At 600 K they hold only for a perfect crystal, since a real one's defects can outnumber so few carriers. At 300 K so few carriers cross the gap that they aren't given.", "The highest power factor is sought among the dopings of 10¹⁷ to 10²¹ per cm³ that give the coefficient the carriers' own sign, and leave the Fermi level within 0.5 eV of the gap. At 300 and 600 K its coefficient is under 100 μV/K in size, so the carriers' own conduction of heat would leave a poor thermoelectric.", "The remaining notes are on the crystal's structure and ground state.", "At its size, the gap in r²SCAN is typically 20 to 40% too narrow, by our tests, and can be under half the real one."]}, "run_times": {"this_property": ["r²SCAN+SOC single point with band energies, 14 runs (32 atoms, 36 k-points): from 40 s (bands at 5 k-points) to 2.5 min (bands at 52 k-points) on 16 vCPUs, summing to 26 min.", "Gaussian-process model of a hybrid's correction to the bands, 4 runs: 2 to 6 s each on 4 vCPUs (Intel Xeon), summing to 18 s.", "HSE06+SOC single point with band energies, 7 runs (32 atoms, 6 k-points, bands at 6 k-points, light settings): 3.0 to 5.8 min each on 32 vCPUs, summing to 29 min.", "r²SCAN+SOC single point with band energies, 19 runs (32 atoms, 36 k-points): from 2.4 min to 9.3 min (both of those: bands at 55 k-points) on 16 vCPUs (Intel Xeon), summing to 91 min.", "BoltzTraP2, band interpolation and Boltzmann transport, 3 runs (32 atoms, 44 bands): from 40 s to 63 s (both of those: 1,518 irreducible k-points) on 4 vCPUs (AMD EPYC), summing to 2.6 min.", "Together these used 47 vCPU-hours."]}}